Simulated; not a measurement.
{"formula": "Ru2GaB2", "space_group": "I4/mmm", "property": "Mössbauer parameters", "of": {"nucleus": "99Ru"}, "method": {"name": "r²SCAN", "program": "dft", "known_error": "In our tests its isomer shifts missed 11 measured ones by 0.06 mm/s on average, of a range of 1.9."}, "notes": ["The parameters are for atoms at rest. Velocities are for the γ ray of 89.4 keV. The coupling is eQVzz, for the excited level's tabulated quadrupole moment Q of +231 mb (Stone, IAEA, INDC(NDS)-0833, 2021).", "The isomer shift is against Ru metal, from the density at the nucleus by a straight line that is fitted to the measured shifts of 11 sites. Four of those are complex ions, which we calculated in salts of our own choice. We haven't compared this nucleus's calculated couplings with measured ones."], "values": {"sites": {"Ru": {"isomer_shift_mm_per_s": -0.23, "quadrupole_coupling_mm_per_s": -0.57, "Vzz_1e21_V_per_m2": -7.4, "asymmetry": 0, "Vzz_axis": "along c"}}}, "structure": {"cell": {"a": 2.907, "c": 12.76}, "sites": [["Ru", "4e", 0, 0, 0.3768], ["Ga", "2a", 0, 0, 0], ["B", "4d", 0, 0.5, 0.25]], "relaxed_in": "r²SCAN", "starting_structure": "a calculated one from the Alexandria database"}, "ground_state": {"method": "r²SCAN", "program": "dft", "energy_above_hull_meV_per_atom": 70, "magnetic_order": "none"}, "notes_on_the_results": {"notes": ["By Löwdin's projections, Ru's d orbitals hold 7.28 electrons, and dxy + dx²−y² − (dxz + dyz)/2 − dz² is +0.07, with z along the axis of Vzz. These counts move charge from anions to cations, so they compare only between sites with like neighbours, and to about 0.03 electron. A positive imbalance makes Vzz more positive, but uneven p orbitals, which aren't counted, often outweigh it."]}, "run_times": {"this_property": ["r²SCAN single point with electric field gradients, 2 runs (5 atoms): 13 s (3,456 k-points) and 14 s (8,000 k-points) on 4 vCPUs (AMD EPYC).", "r²SCAN single point (5 atoms, 1,600 k-points): 9 s on 4 vCPUs (AMD EPYC).", "Together these used 2.4 vCPU-minutes."]}}